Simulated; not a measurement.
{"formula": "Sc3GaCN", "space_group": "P-3m1", "property": "plasma frequency and Fermi velocity", "method": {"name": "r²SCAN", "program": "The DFT code and BoltzTraP2 26.3.1", "known_error": "In our tests on 28 metals, its plasma frequencies missed the measured ones by 13% in the median and were mostly too high, most of all in the magnets Fe and FeSn, at 1.7 and 2.6 times the measured."}, "notes": ["BoltzTraP2 interpolated the bands from 987 irreducible k-points. The sums over the Fermi surface are at 300 K, without spin–orbit coupling. The plasma frequency is Drude's, unscreened. All electrons are taken to have one mean free path λ, which isn't calculated. Correlations that make electrons heavier are left out.", "These are the figures of the magnetic order that is given, and can change much with that order."], "caution": "The crystal's structure or ground state is in some doubt; see the notes after the results.", "structure": {"cell": {"a": 3.244, "c": 19.821}, "sites": [["Sc", "1a", 0, 0, 0], ["Sc", "1b", 0, 0, 0.5], ["Sc", "2d", "1/3", "2/3", 0.1265], ["Sc", "2d", "1/3", "2/3", 0.3684], ["Ga", "2c", 0, 0, 0.2434], ["C", "2d", "1/3", "2/3", 0.5727], ["N", "2d", "1/3", "2/3", 0.9334]], "relaxed_in": "r²SCAN", "starting_structure": "a calculated one from the Open Quantum Materials Database"}, "values": {"plasma_frequency_eV": 3.44, "rms_fermi_velocity_1e5_m_per_s": 4.02, "resistivity_times_mean_free_path_1e-16_ohm_m2": 20.3, "lowest_plasma_frequency_eV": 0.54, "highest_plasma_frequency_eV": 4.19, "resistivity_times_mean_free_path_along_best_axis_1e-16_ohm_m2": 13.7, "resistivity_times_mean_free_path_along_worst_axis_1e-16_ohm_m2": 445, "spin_polarisation_of_current_percent": 4}, "ground_state": {"method": "r²SCAN", "program": "dft", "energy_above_hull_meV_per_atom": 115, "magnetic_order": "ferromagnetic", "kind_of_order_is_decided_in_this_method": false}, "notes_on_the_results": {"notes": ["The plasma frequency is 4.19 eV in the ab plane and 0.54 along c, with a root mean square of 3.44.", "The resistivity times λ is 13.7 × 10⁻¹⁶ Ω m² in the ab plane and 445 along c, with a harmonic mean of 20.3.", "The mean plasma frequency is 2.47 eV for the majority spin and 2.38 eV for the minority spin, which add in squares. In these sums the two spins have 0.21 and 0.21 states per eV and atom, with root-mean-square velocities of 4.09 and 3.96 × 10⁵ m/s. With one relaxation time, the current's spin polarisation is 4%, in favour of the majority spin.", "The remaining notes are on the crystal's structure and ground state.", "The magnetic order is undecided, since the lowest states are too close to rank with confidence. DFT often gives a metal weak moments that the real one lacks, so this one's may not be real."]}, "run_times": {"this_property": ["r²SCAN single point with band energies, 7 runs (12 atoms, 450 k-points, spin-polarised): from 12 s (bands at 165 k-points) to 61 s (bands at 987 k-points) on 16 vCPUs, summing to 4.7 min.", "BoltzTraP2, band interpolation and Boltzmann transport, 4 runs (12 atoms, 14 bands): from 8 s (370 irreducible k-points) to 13 s (987 irreducible k-points) on 4 vCPUs (AMD EPYC), summing to 39 s.", "Together these used 78 vCPU-minutes."]}}